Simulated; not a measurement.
{"formula": "CuCo2(AsO4)2", "space_group": "P-1", "property": "electric field gradients and quadrupole couplings", "method": {"name": "r²SCAN+U (U = 3 eV on Cu and 2.3 eV on Co)", "program": "dft", "known_error": "In our tests on 74 crystals, none a known magnet or with a U, 83 quadrupole couplings lay typically 10% from the measured ones, but small ones can be far off, and in four salts with nearly degenerate d orbitals Fe's Mössbauer splittings were mostly 1.6 to 3 times too large."}, "notes": ["The gradients are for atoms at rest. Vzz is the tensor's principal value of largest size. A coupling is the size of eQVzz/h, for the isotope's tabulated quadrupole moment Q (Stone, IAEA, INDC(NDS)-0833, 2021). A site's number counts its element's sites in the structure's order.", "The gradients are those of the magnetic state, whose order, uneven filling of the orbitals or slight distortion can give a site a gradient or an asymmetry that the structure's symmetry forbids. Where it makes a site's atoms differ, the largest is given. An NQR line leaves out the hyperfine field of that order, which would split it.", "The remaining notes are on the crystal's structure and ground state.", "In our tests on ten oxides and oxychlorides of divalent Cu, the gap in r²SCAN with a U missed measured ones by 0.4 eV on average, and was from 1.0 too narrow to 0.4 too wide.", "r²SCAN+U can choose the wrong magnetic order, or give one to a crystal that really has none.", "Where Cu is beyond divalent, the gap and the moments can be false: r²SCAN with a U gave both to LaCuO₃, whose films are paramagnetic metals (Wang et al., arXiv:2504.07369, 2025)."], "caution": "Some of these results are doubtful; see the notes after them.", "values": {"sites": {"Cu": {"Vzz_1e21_V_per_m2": -11.0, "asymmetry": 0.09, "Vzz_axis": "at 85° to its shortest bond (to O)", "isotope": "63Cu", "quadrupole_coupling_size_MHz": 58.4, "highest_NQR_line_MHz": 29.2}, "Co": {"Vzz_1e21_V_per_m2": -6.6, "asymmetry": 0.35, "isotope": "59Co", "quadrupole_coupling_size_MHz": 67.0, "highest_NQR_line_MHz": 14.2}, "As": {"Vzz_1e21_V_per_m2": -4.22, "asymmetry": 0.16, "isotope": "75As", "quadrupole_coupling_size_MHz": 31.7, "highest_NQR_line_MHz": 15.9}, "O1": {"Vzz_1e21_V_per_m2": 13.0, "asymmetry": 0.41, "isotope": "17O", "quadrupole_coupling_size_MHz": 8.04, "highest_NQR_line_MHz": 2.34}, "O2": {"Vzz_1e21_V_per_m2": 12.5, "asymmetry": 0.9, "isotope": "17O", "quadrupole_coupling_size_MHz": 7.72, "highest_NQR_line_MHz": 2.07}, "O3": {"Vzz_1e21_V_per_m2": 11.9, "asymmetry": 0.83, "isotope": "17O", "quadrupole_coupling_size_MHz": 7.35, "highest_NQR_line_MHz": 2.0}, "O4": {"Vzz_1e21_V_per_m2": 12.5, "asymmetry": 0.4, "isotope": "17O", "quadrupole_coupling_size_MHz": 7.76, "highest_NQR_line_MHz": 2.26}}}, "structure": {"cell": {"a": 5.043, "b": 5.323, "c": 6.671, "alpha": 70.57, "beta": 86.41, "gamma": 68.32}, "sites": [["Cu", "1a", 0, 0, 0], ["Co", "2i", 0.2775, 0.2357, 0.3227], ["As", "2i", 0.3653, 0.3583, 0.7839], ["O", "2i", 0.1401, 0.6919, 0.6605], ["O", "2i", 0.2341, 0.2061, 0.0146], ["O", "2i", 0.3111, 0.6317, 0.1635], ["O", "2i", 0.4042, 0.1527, 0.6281]], "relaxed_in": "r²SCAN+U (U = 3 eV on Cu and 2.3 eV on Co)", "starting_structure": "a calculated one from the Open Quantum Materials Database"}, "ground_state": {"method": "r²SCAN+U", "program": "dft", "energy_above_hull_meV_per_atom": 0, "magnetic_order": "antiferromagnetic"}, "notes_on_the_results": {"notes": ["By Löwdin's projections, Cu's d orbitals hold 9.26 electrons, and dxy + dx²−y² − (dxz + dyz)/2 − dz² is −0.65, with z along the axis of Vzz. These counts move charge from anions to cations, so they compare only between sites with like neighbours, and to about 0.03 electron. A positive imbalance makes Vzz more positive, but uneven p orbitals, which aren't counted, often outweigh it.", "Where the asymmetry is near 1, Vzz's sign and axis say little.", "The remaining notes are on the crystal's structure and ground state.", "The electrons with a U may settle in several states, and this is the lowest that a search found in this cell."]}, "run_times": {"this_property": ["r²SCAN+U single point with electric field gradients (26 atoms, 160 k-points, spin-polarised): 53 s on 16 vCPUs (AMD EPYC).", "r²SCAN+U single point (26 atoms, 160 k-points, spin-polarised): 73 s on 16 vCPUs (AMD EPYC).", "Together these used 34 vCPU-minutes."]}}